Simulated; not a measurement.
{"formula": "MnPa6Cl15", "space_group": "Fmm2", "property": "effective masses", "method": {"name": "r²SCAN+U+rVV10 without spin–orbit coupling or phonons, as the bare bands' conductivity masses, averaged over each edge's carriers at 300 K", "program": "The DFT code and BoltzTraP2 26.3.1", "known_error": "We have no test on magnets or on bands as narrow as its electrons', whose masses depend strongly on the functional and the U, and whose real carriers often hop as small polarons."}, "notes": ["A carrier's mass is the harmonic mean over directions.", "The distance to the next band is the least at one k-point, among the states within 0.1 eV of the edge.", "A density-of-states mass is that of one band with both spins which would hold as many carriers.", "The moments are held in their order, which a real crystal may have lost at 300 K. Another order, even of nearly the same energy, can halve or double a heavy mass.", "Values are capped at 50 mₑ. A heavier mass is only rough, and the interpolation's noise can make it far too light.", "These masses can depend strongly on the U, and with the same U two codes differed by a quarter in one of our tests. Real carriers in such a crystal may hop as small polarons, which are left out.", "In reality an actinide's 5f bands are much changed by spin–orbit coupling and by correlation, which are left out, so the figures for any edge that is made of them are only a rough guide.", "Coordinates of k are in the reciprocal axes of the conventional cell.", "The remaining notes are on the crystal's structure and ground state.", "Few compounds of Pa have been made, so a missing competing phase is likelier than usual.", "A partly filled 5f shell has several states in r²SCAN, and a calculation can end in one that is up to 0.1 eV per atom above the lowest, with another gap and another ranking of the magnetic orders. An order of the 5f electrons can distort a crystal far more here than it really does: in our tests it strained a cubic one by 3.5%.", "r²SCAN puts the filled 5f levels of protactinium too high and the empty ones too low, so the real gap may be much wider than r²SCAN's, as it was by 1.5 to 2 eV in our tests of three dioxides.", "r²SCAN+U+rVV10 can choose the wrong magnetic order, or give one to a crystal that really has none."], "caution": "Some of these results are doubtful; see the notes after them.", "values": {"electron_mass_mₑ": "over 50", "electron_masses_by_direction_mₑ": {"along b": "over 50", "along c": "over 50", "along a": "over 50"}, "electron_density_of_states_mass_mₑ": 14, "effective_density_of_conduction_states_at_300_K_per_cm3": 1.3e+21, "conduction_bottom_at": "Γ", "distance_to_the_next_conduction_band_of_its_spin_eV": 0.24, "distance_to_the_conduction_bottom_of_the_other_spin_eV": 0.24, "hole_mass_mₑ": 1.3, "hole_masses_by_direction_mₑ": {"along a": 0.44, "along c": "over 50", "along b": "over 50"}, "hole_density_of_states_mass_mₑ": 3.3, "effective_density_of_valence_states_at_300_K_per_cm3": 1.5e+20, "valence_top_at": "Γ", "distance_to_the_next_valence_band_of_its_spin_eV": 0.09, "distance_to_the_valence_top_of_the_other_spin_eV": 0.27}, "structure": {"cell": {"a": 10.257, "b": 15.837, "c": 15.821}, "sites": [["Mn", "4a", 0, 0, 0], ["Pa", "8c", 0, 0.1258, 0.1244], ["Pa", "8c", 0, 0.1256, 0.8731], ["Pa", "8d", 0.23, 0, 0.9982], ["Cl", "4a", 0, 0, 0.2447], ["Cl", "4a", 0, 0, 0.4973], ["Cl", "4a", 0, 0, 0.7526], ["Cl", "8c", 0, 0.2461, 0.9987], ["Cl", "8c", 0, 0.2495, 0.2491], ["Cl", "16e", 0.2366, 0.1228, 0.3754], ["Cl", "16e", 0.2369, 0.1232, 0.6215]], "relaxed_in": "r²SCAN+U+rVV10 (U = 1.7 eV on Mn)", "starting_structure": "a calculated one from the Alexandria database"}, "ground_state": {"method": "r²SCAN+U+rVV10", "program": "dft", "energy_above_hull_meV_per_atom": 146, "magnetic_order": "ferrimagnetic"}, "notes_on_the_results": {"notes": ["Electrons, whose edge lies at Γ: 770 mₑ along b, 810 along c and 860 along a, with a harmonic mean of 810. Their density-of-states mass, that of one band with both spins which would hold as many carriers as all their valleys do, is 14.2 mₑ. At the edge's own wavevector, the next band of its spin lies 0.32 eV higher. Among the states within 0.1 eV of the edge, that vertical distance falls to about 0.24 eV. The other spin's edge lies about 0.24 eV higher.", "Holes, whose edge lies at Γ: 0.44 mₑ along a, 81 along c and 82 along b, with a harmonic mean of 1.31. Their density-of-states mass, that of one band with both spins which would hold as many carriers as all their valleys do, is 3.32 mₑ. At the edge's own wavevector, the next band of its spin lies 0.17 eV lower. Among the states within 0.1 eV of the edge, that vertical distance falls to about 0.09 eV. The other spin's edge lies about 0.27 eV lower.", "HSE06 puts the conduction bottom at zone-boundary point k = (0, 1, 1), so the electrons' masses may differ from these.", "HSE06 puts the valence top at zone-boundary point k = (0, 1, 1), so the holes' masses may differ from these.", "The gap of these bands, 0.27 eV, is well under HSE06's, 0.77, so their edges may be other states than the real ones, or have other shapes.", "The real crystal may be a metal, without these band edges.", "The remaining notes are on the crystal's structure and ground state.", "The crystal's structure is within 0.1 Å of space group I4/mmm.", "The crystal's relaxation began in space group Im-3m with 22 atoms in the primitive cell, and didn't keep that symmetry.", "The lowest calculated mixture of competing phases rests on the fitted energy of Mn, with which that metal's compounds are usually off by 0.1 eV for each of its atoms, and seldom by over 0.3. Alloys and other metal-rich compounds of Mn are left out in r²SCAN+U+rVV10, and one of them might lower the mixture.", "The ground state's moments on protactinium are the spins alone, without the orbital moments that spin–orbit coupling brings. The real moments on protactinium, and their order, may be quite different, or they may vanish.", "Against the structure on which the magnetic orders were first compared, the lowest one's relaxation strains the crystal by up to 5.3% and shifts atoms by up to 0.15 Å."]}, "run_times": {"this_property": ["r²SCAN+U+rVV10 single point with band energies, 6 runs (22 atoms, 4×4×4 k-mesh, spin-polarised): from 4.6 min (bands at 1 k-point) to 23 min (bands at 320 k-points) on 16 vCPUs (Intel Xeon), summing to 78 min.", "BoltzTraP2, band interpolation and Boltzmann transport (22 atoms, 21 bands, 399 irreducible k-points): 7 s on 4 vCPUs (Intel Xeon).", "Together these used 21 vCPU-hours."]}}